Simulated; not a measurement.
{"formula": "LaIrAl5", "space_group": "P4/mmm", "property": "relaxed structure and formation energy", "method": {"name": "r²SCAN", "program": "dft", "known_error": "On alloys and other crystals with few anions or none in our tests, it missed measured formation enthalpies by 0.05 eV per atom and volumes by 1.5% on average. Its competing phases and elements may have used any of our builds. Put on one zero, their energies agreed within 0.13 meV per atom in nine of ten, but about one magnetic run in fifty ended in another state."}, "notes": ["A learned potential took the relaxation's first steps, and DFT finished it. No distortion of lower symmetry was looked for, except any that an order of spins or orbitals brings, so the crystal may be unstable against one.", "The values with spin–orbit coupling rest on a further run, with no atom moved. All the others leave it out.", "The hull is built from a list of measured and predicted phases of these elements, in the same method. Most of those were relaxed by a learned potential and then loosely by DFT, which in a few left the potential's cell as it was.", "In our tests the cohesive energies of 22 transition metals missed by 0.4 eV per atom on average, and a compound carries its elements' errors in proportion.", "The states at the Fermi level are averaged over about 0.1 eV.", "A label such as Al1 counts that element's sites, in the structure's order.", "The formation energy is relative to double hcp La, fcc Ir and fcc Al.", "Our list of phases has no other structure of this formula, so none was compared."], "structure": {"cell": {"a": 4.365, "c": 7.111}, "sites": [["La", "1a", 0, 0, 0], ["Ir", "1b", 0, 0, 0.5], ["Al", "1c", 0.5, 0.5, 0], ["Al", "4i", 0, 0.5, 0.3132]], "relaxed_in": "r²SCAN", "before_relaxation": {"source": "a calculated one from the Alexandria database", "space_group": "P4/mmm", "cell": {"a": 4.376, "c": 7.138}, "sites": [["La", "1a", 0, 0, 0], ["Ir", "1b", 0, 0, 0.5], ["Al", "1c", 0.5, 0.5, 0], ["Al", "4i", 0, 0.5, 0.3114]]}}, "values": {"formation_energy_eV_per_atom": -0.621, "energy_above_hull_meV_per_atom": 73, "cohesive_energy_eV_per_atom": 4.77, "band_gap_eV": 0.0, "states_at_fermi_level_per_eV_per_atom": 0.24, "unenhanced_sommerfeld_coefficient_mJ_per_K2_per_mol_of_atoms": 0.56, "density_g_per_cm3": 5.71, "volume_Å3_per_atom": 19.36, "magnetic_order": "none", "formation_energy_with_spin_orbit_eV_per_atom": -0.617, "band_gap_with_spin_orbit_eV": 0.0, "states_at_fermi_level_with_spin_orbit_per_eV_per_atom": 0.23, "dimensions_of_bonding": 3, "is_polar": false, "nearest_neighbours_Å": {"Ir–Al": 2.55, "La–Al": 3.09}, "neighbours": {"La": "12 Al (4 at 3.09 and 8 at 3.12 Å) and 2 Ir at 3.56 Å", "Ir": "8 Al at 2.55 Å and 2 La at 3.56 Å", "Al1": "4 La at 3.09 Å and 8 Al at 3.12 Å [cuboctahedron]", "Al2": "2 Ir at 2.55 Å, 7 Al (1 at 2.66, 4 at 3.09 and 2 at 3.12 Å) and 2 La at 3.12 Å"}, "lowest_mixture_of_other_formulas": [{"formula": "La2Ir3Al9", "space_group": "Cmcm", "share_of_atoms": 0.4, "formation_energy_eV_per_atom": -0.887, "structure_is_from": "the Materials Project"}, {"formula": "LaIr2Al10", "space_group": "Cmcm", "share_of_atoms": 0.371, "formation_energy_eV_per_atom": -0.619, "structure_is_by_analogy": true}, {"formula": "LaAl3", "space_group": "P6_3/mmc", "share_of_atoms": 0.229, "formation_energy_eV_per_atom": -0.481, "structure_is_from": "the Materials Project"}], "energy_above_that_mixture_meV_per_atom": 73}, "notes_on_the_results": {"notes": ["The relaxed crystal is itself among the listed phases, one built by analogy with a form of LaIrIn₅.", "No moments survive from a start with parallel spins."]}, "run_times": {"relaxation_and_ground_state": ["The learned potential PET-MAD, first guess at the structure, which DFT may not use (7 atoms): 14 s on 4 vCPUs (Intel Xeon).", "r²SCAN single point, 4 runs (7 atoms): from 6 s (256 k-points, light settings) to 10 s (640 k-points) on 4 vCPUs (AMD EPYC), summing to 31 s.", "r²SCAN relaxation (7 atoms, 294 k-points, 5 steps): 14 s on 4 vCPUs (AMD EPYC).", "r²SCAN relaxation (7 atoms, 640 k-points, 3 steps): 9 s on 16 vCPUs (AMD EPYC).", "r²SCAN single point with band energies (7 atoms, 384 k-points, bands at 165 k-points): 13 s on 4 vCPUs (AMD EPYC).", "r²SCAN single point with density of states (7 atoms, 128 k-points, 1,024-point k-mesh for the density of states): 10 s on 4 vCPUs (AMD EPYC).", "r²SCAN+SOC single point with density of states (7 atoms, 128 k-points, 1,024-point k-mesh for the density of states): 12 s on 16 vCPUs (AMD EPYC).", "Together these used 11 vCPU-minutes."]}}